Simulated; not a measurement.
{"formula": "Gd3Cu4Sn4", "space_group": "Immm", "property": "optical response and colour of a metal", "method": {"name": "r²SCAN", "program": "dft", "known_error": "In our tests on 21 metals, its reflectance near 633 nm missed the measured one by 4 percentage points in the median, but by 19 to 28 in copper, TiN and AuAl₂, and in an earlier test by 38 in VN."}, "notes": ["The spectrum is that of independent particles, without local fields or spin–orbit coupling. The free electrons' damping isn't calculated, but taken as 0.1 eV. The transitions between bands are smeared by 0.1 eV, and their lifetimes, which would smooth peaks and dips, are left out.", "A reflectance is a flat surface's at normal incidence, and the colour is that of its mirror reflection in daylight. They and ε are means over polarisations. The film is free-standing and has that mean ε, and the sunlight is AM1.5G. The sphere is far smaller than the wavelength, and a value for a range is a mean over photon energy.", "The lowest plasmon is taken as the first energy at which ε₁ rises through zero with an ε₂ under 2, or under 5 if that zero is sharp. The strongest peak of energy loss can lie far higher. Over 8 eV ε₁ often grazes zero, so the plasmon can be many eV wide, and another zero could have counted. Its energy hasn't been tested against measurement.", "The remaining notes are on the crystal's structure and ground state.", "r²SCAN can choose the wrong magnetic order in a metal."], "caution": "The crystal's structure or ground state is in some doubt; see the notes after the results.", "structure": {"cell": {"a": 4.488, "b": 6.937, "c": 14.773}, "sites": [["Gd", "2a", 0, 0, 0], ["Gd", "4j", 0.5, 0, 0.3677], ["Cu", "8l", 0, 0.3151, 0.3306], ["Sn", "4h", 0, 0.2017, 0.5], ["Sn", "4i", 0, 0, 0.2166]], "relaxed_in": "r²SCAN", "starting_structure": "a measured one from the Crystallography Open Database"}, "values": {"unscreened_plasma_energy_of_free_electrons_eV": 2.97, "least_unscreened_plasma_energy_over_polarisations_eV": 2.43, "polarisation_of_plasmon_and_onset": "along a", "lowest_plasmon_eV": 14.13, "interband_onset_eV": null, "reflectance_percent": {"450 nm": 50, "550 nm": 48, "633 nm": 49, "650 nm": 49}, "permittivity_at_633_nm": {"ε1": 6.0, "ε2": 19}, "interband_ε2": {"0.5 eV": 31, "0.75 eV": 23, "1 eV": 18, "1.25 eV": 20, "1.5 eV": 23, "2 eV": 19, "3 eV": 16, "5 eV": 9.0}, "colour_CIELAB": {"L*": 75, "a*": 1, "b*": -1, "C*": 2}, "sunlight_absorbed_by_an_opaque_piece_percent": 50, "daylight_through_a_10_nm_film_percent": 25, "width_of_hyperbolic_range_eV": 0.0, "absorption_of_a_small_sphere_in_water_um2_per_um3": {"400 to 700 nm": 13, "700 to 1350 nm": 4.8}, "mean_interband_ε2_from_800_to_2500_nm": 22}, "ground_state": {"method": "r²SCAN", "program": "dft", "energy_above_hull_meV_per_atom": 0, "magnetic_order": "antiferromagnetic", "kind_of_order_is_decided_in_this_method": false}, "notes_on_the_results": {"notes": ["The free electrons' plasma energy is 2.97 eV (3.5 along a, 2.8 along b and 2.4 along c). The plasmon is given for light polarised along a, where the crystal conducts best. That polarisation's ε₁ first rises through zero at 0.85 eV, but with an ε₂ of 20 that is too damped to count as a plasmon. The lowest zero that is sharp, or has little loss, is the plasmon at 14.13 eV.", "Up to 8 eV, the mean ε₂ of the transitions between bands has a local peak of 23 at 1.5 eV. For light polarised along a, the ε₂ of the transitions between bands is already over 1 at 0.3 eV, the lowest energy that is looked at, so no onset is given. A clear window, in which it stays under 1 just above the plasmon, is looked for only where the plasmon lies under 5 eV.", "At 633 nm, depending on the polarisation, it reflects 46% along a, 50% along b and 51% along c, a contrast of 5 points.", "The absorption of a small sphere of it in water has no strong, clear peak between 0.5 and 5 eV, but rises to 59 μm² per μm³ by 5 eV. The sphere's plasmon needs ε₁ near −3.5 and a small ε₂.", "From 2.90 eV to 4.10 eV, ε₁ is negative for one polarisation and positive for another, and that is the widest of several such stretches. But to count as hyperbolic it has to be larger in size than ε₂ in both, and no such range is 0.05 eV wide. Within that stretch it comes nearest at 3.39 eV, where ε is 2.2 + 15i along a, −2.0 + 14i along b and 0.85 + 14i along c.", "r²SCAN puts the filled d bands of Cu too high, so any transitions from them begin too low, in a true metal by some tenths of an eV. These are the figures of the magnetic order that is given, and can change much with that order. The plasma energy and colour can be far off if the moments are false. Its magnetic order, with its orbitals, has less symmetry than the structure, and so adds to any difference between polarisations. Domains, or warmth, would average that part out. r²SCAN misplaces the f levels of Gd, so the transitions from or to them are unreliable.", "The remaining notes are on the crystal's structure and ground state.", "The magnetic order is undecided, since the lowest states are too close to rank with confidence."]}, "run_times": {"this_property": ["r²SCAN single point with independent-particle optics (22 atoms, 216 k-points, 203 empty bands, k·p interpolation between the k-points, spin-polarised): 19 h on 16 vCPUs (AMD EPYC)."]}}